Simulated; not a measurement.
{"formula": "Pd5Ge", "space_group": "C2/m", "property": "relaxed structure and formation energy", "method": {"name": "r²SCAN", "program": "dft", "known_error": "On alloys and other crystals with few anions or none in our tests, it missed measured formation enthalpies by 0.05 eV per atom and volumes by 1.5% on average. Its competing phases and elements may have used one too. Put on one zero, their energies agreed within 0.13 meV per atom in nine of ten, but about one magnetic run in fifty ended in another state."}, "notes": ["A learned potential took the relaxation's first steps, and DFT finished it. No distortion of lower symmetry was looked for, except any that an order of spins or orbitals brings, so the crystal may be unstable against one.", "The hull is built from a list of measured and predicted phases of these elements, in the same method. Most of those were relaxed by a learned potential and then loosely by DFT, which in a few left the potential's cell as it was.", "In our tests the cohesive energies of 22 transition metals missed by 0.4 eV per atom on average, and a compound carries its elements' errors in proportion.", "The states at the Fermi level are averaged over about 0.1 eV.", "A label such as Pd1 counts that element's sites, in the structure's order.", "The formation energy is relative to fcc Pd (ferromagnetic in r²SCAN, unlike the real metal; the moments lower it by about 10 meV per atom) and diamond Ge.", "Our list of phases has no other structure of this formula, so none was compared.", "The relaxed crystal is itself among the listed phases, one from the Materials Project."], "structure": {"cell": {"a": 5.536, "b": 7.731, "c": 8.464, "beta": 98.1}, "sites": [["Pd", "4g", 0, 0.1876, 0], ["Pd", "4i", 0.2553, 0, 0.506], ["Pd", "4i", 0.345, 0, 0.8528], ["Pd", "8j", 0.035, 0.2415, 0.6737], ["Ge", "4i", 0.2269, 0, 0.2073]], "relaxed_in": "r²SCAN", "before_relaxation": {"source": "a calculated one from the Materials Project", "space_group": "C2/m", "cell": {"a": 5.541, "b": 7.721, "c": 8.493, "beta": 97.99}, "sites": [["Pd", "4g", 0, 0.1873, 0], ["Pd", "4i", 0.2553, 0, 0.506], ["Pd", "4i", 0.3445, 0, 0.8529], ["Pd", "8j", 0.0337, 0.2413, 0.6735], ["Ge", "4i", 0.2271, 0, 0.2072]]}}, "values": {"formation_energy_eV_per_atom": -0.31, "energy_above_hull_meV_per_atom": 0, "cohesive_energy_eV_per_atom": 4.37, "band_gap_eV": 0.0, "states_at_fermi_level_per_eV_per_atom": 0.48, "unenhanced_sommerfeld_coefficient_mJ_per_K2_per_mol_of_atoms": 1.14, "density_g_per_cm3": 11.2, "volume_Å3_per_atom": 14.94, "magnetic_order": "none", "dimensions_of_bonding": 3, "is_polar": false, "nearest_neighbours_Å": {"Pd–Ge": 2.48}, "neighbours": {"Pd1": "2 Ge at 2.48 Å (108° apart) and 9 Pd at 2.80 to 2.93 Å", "Pd2": "1 Ge at 2.51 Å and 11 Pd at 2.73 to 2.91 Å [cuboctahedron]", "Pd3": "1 Ge at 2.49 Å and 10 Pd at 2.80 to 2.91 Å", "Pd4": "2 Ge at 2.52 and 2.65 Å and 10 Pd at 2.73 to 2.91 Å [cuboctahedron]", "Ge": "8 Pd at 2.48 to 2.65 Å"}, "lowest_mixture_of_other_formulas": [{"formula": "Pd9Ge2", "space_group": "Pnma", "share_of_atoms": 0.917, "formation_energy_eV_per_atom": -0.323, "structure_is_by_analogy": true}, {"formula": "Pd", "share_of_atoms": 0.083}], "energy_above_that_mixture_meV_per_atom": -14}, "notes_on_the_results": {"notes": ["No lower state came from starting with parallel spins."]}, "run_times": {"relaxation_and_ground_state": ["The learned potential PET-MAD, first guess at the structure, which DFT may not use (12 atoms): 13 s on 4 vCPUs (AMD EPYC).", "r²SCAN single point, 2 runs (12 atoms): 13 s (180 k-points, light settings) and 31 s (63 k-points, spin-polarised) on 4 vCPUs.", "r²SCAN single point, 3 runs (12 atoms): from 11 s (180 k-points, spin-polarised, light settings) to 22 s (540 k-points) on 16 vCPUs, summing to 45 s.", "r²SCAN relaxation, 2 runs (12 atoms): 12 s (240 k-points, 6 steps) and 32 s (540 k-points, 4 steps) on 16 vCPUs.", "r²SCAN single point with band energies (12 atoms, 252 k-points, bands at 324 k-points): 25 s on 16 vCPUs (AMD EPYC).", "Together these used 34 vCPU-minutes."]}}